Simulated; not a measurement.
{"formula": "GaTeBr", "space_group": "Cmc2_1", "property": "band gap", "method": {"name": "HSE06, without phonons or spin–orbit coupling, but for the values that name the coupling", "program": "dft", "known_error": "In our tests on 150 semiconductors to which it gave 1 to 4 eV, HSE06 missed the measured gap by 0.3 eV on average, and was up to about 1 eV too narrow in ionic ones."}, "notes": ["HSE06's band edges were sought on its k-mesh, at points where the ground state's bands lie at or near their edges, and where its own levels pointed to a narrower gap. So a place that symmetry doesn't fix is usually taken from those bands, and is only rough.", "The change that spin–orbit coupling makes to the gap is from HSE06 made self-consistent with it.", "In our tests on 16 gaps under 4 eV, HSE06 with the coupling was 0.2 eV narrower than measured on average, and it can be 1 eV narrower in an ionic crystal.", "Coordinates of k are in the reciprocal axes of the conventional cell."], "caution": "The crystal's structure or ground state is in some doubt; see the notes after the results.", "structure": {"cell": {"a": 4.091, "b": 15.188, "c": 5.965}, "sites": [["Ga", "4a", 0, 0.1909, 0], ["Te", "4a", 0, 0.3391, 0.2284], ["Br", "4a", 0, 0.0721, 0.2481]], "relaxed_in": "r²SCAN+rVV10", "starting_structure": "a calculated one from the Alexandria database"}, "values": {"band_gap_eV": 2.93, "gap_type": "indirect", "valence_top_at": "Γ", "conduction_bottom_at": "near k = (0, 0.11, 0.37)", "least_direct_gap_eV": 3.01, "least_direct_gap_at": "Γ", "band_gap_with_spin_orbit_eV": 2.67, "least_direct_gap_with_spin_orbit_eV": 2.73}, "ground_state": {"method": "r²SCAN+rVV10", "program": "dft", "energy_above_hull_meV_per_atom": 0, "band_gap_eV": 2.43, "band_gap_with_spin_orbit_eV": 2.2, "magnetic_order": "none"}, "notes_on_the_results": {"notes": ["The remaining notes are on the crystal's structure and ground state.", "The crystal's relaxation moved far from the starting structure.", "The crystal's relaxation began in space group P1 with 6 atoms in the primitive cell, and ended within 0.03 Å of the higher symmetry of space group Cmc2_1."]}, "run_times": {"this_property": ["HSE06 single point with band energies, 2 runs (6 atoms, bands at 3 k-points): 15 s (24 k-points) and 22 s (48 k-points) on 16 vCPUs (Intel Xeon).", "HSE06+SOC single point with band energies (6 atoms, 24 k-points, bands at 3 k-points): 2.0 min on 16 vCPUs (Intel Xeon).", "Together these used 42 vCPU-minutes."]}}